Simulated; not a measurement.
{"formula": "Rb2K2V2O7", "space_group": "C2/m", "property": "band gap", "method": {"name": "HSE06, without phonons or spin–orbit coupling, but for the values that name the coupling", "program": "dft"}, "notes": ["Coordinates of k are in the reciprocal axes of the conventional cell."], "values": {"band_gap_eV": 5.09, "gap_type": "indirect", "valence_top_at": "Γ", "conduction_bottom_at": "zone-boundary point k = (1, 0, 0)", "least_direct_gap_eV": 5.18, "least_direct_gap_at": "Γ", "band_gap_with_spin_orbit_eV": 5.08}, "structure": {"cell": {"a": 10.415, "b": 6.255, "c": 7.39, "beta": 102.14}, "sites": [["Rb", "4i", 0.3271, 0, 0.2976], ["K", "2a", 0, 0, 0], ["K", "2c", 0, 0, 0.5], ["V", "4i", 0.3656, 0, 0.7991], ["O", "2b", 0, 0.5, 0], ["O", "4i", 0.2164, 0, 0.8531], ["O", "8j", 0.1139, 0.2799, 0.3227]], "relaxed_in": "r²SCAN", "starting_structure": "a calculated one, made by putting other elements into a structure from the Materials Project or the Crystallography Open Database and relaxing it with the learned potential PET-OMat"}, "ground_state": {"method": "r²SCAN", "program": "dft", "energy_above_hull_meV_per_atom": 0, "band_gap_eV": 3.89, "magnetic_order": "none"}, "notes_on_the_results": {"notes": ["The gap with spin–orbit coupling is HSE06's, less the 0.01 eV that the coupling takes from the gap in r²SCAN on this structure."], "on_the_method": {"known_error": "In our tests on 35 oxides of early transition metals to which it gave over 4 eV, HSE06's gap was always wider than the measured one, mostly an edge of absorption, by 1.0 eV on average."}}, "run_times": {"this_property": ["HSE06 single point with band energies (13 atoms, 3×3×3 k-mesh, bands at 5 k-points): 8 s on 16 vCPUs (AMD EPYC).", "r²SCAN+SOC single point with band energies (13 atoms, 45 k-points, with a search for the band edges over many further k-points): 10 s on 16 vCPUs (AMD EPYC).", "Together these used 4.8 vCPU-minutes.", "Of these, the runs added for a study of the band edges with spin–orbit coupling (methods run: r²SCAN+SOC) used 2.7 vCPU-minutes.", "A calculation may also rest on runs that weren't added for it."]}}